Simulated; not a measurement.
{"fragment": "Al(C2H5)(acac)", "formula": "AlC7H12O2", "abbreviations": {"acac": "acetylacetonate, C5H7O2"}, "face": "Al₃Sc(111)", "about": "Part of a network of reactions for the thermal atomic layer deposition of Al3Sc on itself. The slab was cut from the crystal at rev-vdW-DF2's lattice (a = 4.094 Å), and is 7.3 Å thick, with its lowest 50% of atoms held and Al and Sc outermost. In rev-vdW-DF2 it had the lowest surface energy of 9 endings of 5 low-index faces that aren't polar, each in its smallest cell, at chemical potentials midway between those of the film's equilibria with its two neighbouring solids. In rev-vdW-DF2's tests of this slab with Cl, CO and an adatom, a finer k-mesh than the energies' moved an energy of adsorption by up to 0.03 eV (2.3%), a wider cell (where the site was the same) by 0.04 eV (2.8%), and more held layers by 0.11 eV (7.6%), where the percentages are of those energies' mean size.", "method": "Plane-wave PAW DFT. rev-vdW-DF2 made the structures and vibrations, from starts that learned potentials proposed, and r²SCAN+rVV10, optB88-vdW and RPBE are single points on those structures. optB88-vdW is close kin to rev-vdW-DF2, so their agreement shows little, and RPBE has no dispersion, so it binds large fragments too weakly. A star marks what is adsorbed. Each fragment is alone in its cell on a clean face, where a film that grows is crowded and rough. Energies are electronic, with no zero-point energy unless they say so. The slab is Al84Sc28, with its lowest 56 atoms held, in a cell of 2.03 nm² by 27.5 Å, with a dipole correction. Its k-mesh is 2×2 shifted for structures and 2×2 shifted for energies, which are extrapolated from a Gaussian smearing of 0.2 eV. Each energy had a search for lower electronic states. rev-vdW-DF2's also tested for a magnet, and the other methods have spin only where it found one. Free molecules and solids were relaxed in rev-vdW-DF2 too, in cells and meshes of their own, and each method has one cutoff for them and the slab. Atoms count as bonded within 1.22 times the sum of their covalent radii plus 0.1 Å, and hollows of different stacking aren't told apart. Wavenumbers are with the slab held still, so by the reduced mass the stretch of a bond to one of its atoms is too low, by up to about half where that atom is much the lighter.", "search": "The learned potential PET-MAD relaxed 112 starts, which were made by docking it at random sites. It then tried 96 changes to the lowest. Another learned potential relaxed 144 more starts. DFT relaxed 4 of the proposed structures.", "known_errors": ["Against 9 binding energies of H, O and small molecules on Ru, Rh and Ir, derived from measurements, the mean absolute error was 0.33 eV (29% of the mean size) in rev-vdW-DF2, 0.49 (43%) in r²SCAN+rVV10, 0.33 (29%) in optB88-vdW and 0.29 (25%) in RPBE. In rev-vdW-DF2, all of them were too strong. RPBE's error is mostly that of NH₃ and two alkanes, which it binds too weakly or not at all. In rev-vdW-DF2, 7 differences between them of over 0.2 eV (0.61 on average) were 25% off, and 100% had the right sign. So rev-vdW-DF2 missed our pass mark (0.2 eV and 25%, with differences under 50% off and 85% right in sign). Trends between faces are barely tested. No measured case had a halogen, a precursor or a large ligand, or was on Mo or a compound.", "In all 26 whole reactions that were checked against tabulated enthalpies (of metal halides, carbonyls and RuO₄), all four methods put the way from the gaseous precursor to the film too far uphill, by a mean 1.6 to 1.9 eV a molecule (47% to 57% of the mean size). Their spread doesn't show this error, and how it's shared among the steps is unknown.", "A random 75 early fragments were searched again, about three times as hard and from another seed. In rev-vdW-DF2 that found a state over 0.1 eV lower (3% of a mean formation energy) in 6 of them, by at most 0.8 eV. The larger ones among them had had about 50 to 65 starts on PET-MAD, where later ones have 112."], "first_starts_that_became_something_else_on_PET-MAD": {"AlO(CH3CCHC(CH3)O)(C2H5)*": 2, "Al(cyclo[C(CH3)(O)C(CH3)(O)CH])(C2H5)*": 1}, "formation_energy_eV": {"reaction": "Al(solid) + 7 CH4(g) + 2 H2O(g) → Al(C2H5)(acac)* + 10 H2(g)", "rev-vdW-DF2": 3.59, "r²SCAN+rVV10": 4.3, "optB88-vdW": 3.17, "RPBE": 6.55, "range": "3.38 eV, 77% of their mean size (1.13 eV without RPBE)", "signs": "agree"}, "in_rev-vdW-DF2": {"bonded": "Al to 2 Al and 1 Sc; C to 1 Al and 1 Sc; O to 1 Al and 1 Sc; C to 1 Sc (×2); O to 1 Sc", "bonds_to_the_slab_Å": {"Al1–Al(s)": [2.6, 3.17], "Al1–Sc(s)": [2.94], "C13–Al(s)": [2.16], "C13–Sc(s)": [2.71], "O14–Al(s)": [1.92], "O14–Sc(s)": [2.35], "C15–Sc(s)": [2.67], "C17–Sc(s)": [2.63], "O22–Sc(s)": [2.35]}, "own_bonds_Å": {"Al1–C2": 1.97, "C2–C5": 1.54, "C9–C13": 1.52, "Al1–O14": 1.91, "C13–O14": 1.49, "C13–C15": 1.49, "C15–C17": 1.37, "C17–C18": 1.5, "Al1–O22": 1.84, "C17–O22": 1.36}, "bader_charge_e": "not given, as its basins were doubtful", "work_function_eV": {"clean": 4.43, "with_it": 4.0}, "d_band_centre_of_the_bonded_atoms_when_clean_eV": 1.96, "largest_move_of_a_slab_atom_Å": 0.33, "wavenumbers_cm-1": "36 46 69 78 97 115 130 149 162 183 195 210 224 241 244 305 319 333 371 403 470 501 545 570 601 620 711 730 823 886 903 927 932 978 981 1004 1009 1042 1142 1168 1177 1212 1296 1342 1358 1364 1397 1409 1412 1420 1424 1446 1456 1554 2895 2921 2923 2928 2956 2962 2975 2978 2990 3000 3032 3063", "poses_and_their_eV_above_it_on_the_structures_mesh": [["Al to 1 Al and 1 Sc; C to 1 Sc (×2); O to 1 Sc; C to 1 Al and 1 Sc; O to 1 Al and 1 Sc", 0.0], ["Al to 2 Al and 1 Sc; C to 1 Al and 1 Sc; O to 1 Al and 1 Sc; C to 1 Sc (×2); O to 1 Sc", 0.0], ["Al to 2 Al and 1 Sc; O to 1 Al; O to 2 Al and 1 Sc", 0.18], ["Al to 2 Al and 1 Sc; C to 1 Al; C to 1 Al and 1 Sc; C to 1 Sc; H to 1 Sc; O to 1 Al", 0.19]], "structure_Å": "Al1 0.00 0.00 2.20; C2 0.88 -0.17 3.95; H3 1.40 -1.14 3.97; H4 1.67 0.60 4.03; C5 -0.10 -0.06 5.14; H6 0.42 -0.18 6.10; H7 -0.60 0.92 5.16; H8 -0.89 -0.82 5.09; C9 -1.66 -3.38 2.89; H10 -1.21 -2.92 3.80; H11 -0.95 -4.12 2.49; H12 -2.57 -3.91 3.19; C13 -1.99 -2.31 1.86; O14 -0.74 -1.60 1.47; C15 -2.97 -1.33 2.40; H16 -3.92 -1.77 2.70; C17 -2.82 0.01 2.66; C18 -3.84 0.85 3.35; H19 -4.00 1.80 2.81; H20 -3.48 1.10 4.36; H21 -4.80 0.32 3.44; O22 -1.70 0.69 2.27; Sc(s) -2.09 -0.22 0.14; Al(s) 0.24 -2.19 -0.07; Al(s) 0.74 0.82 -0.15; Al(s) -2.72 -3.16 0.02"}, "run_times": ["a search for a fragment's poses with the learned potential PET-MAD (134 atoms): 1,206 s on 16 vCPUs (Intel Xeon).", "relaxations with a learned potential, and not DFT (134 atoms): 14 s on one shared H100.", "rev-vdW-DF2 relaxation of a slab, 5 runs (112 to 134 atoms): 53 to 1,655 s each on 16 vCPUs (AMD EPYC, Intel Xeon).", "rev-vdW-DF2 single point on a slab, with a search for lower electronic states, 4 runs (112 to 134 atoms): 47 to 405 s each on 16 vCPUs (AMD EPYC).", "r²SCAN+rVV10 single point on a slab, with a search for lower electronic states, 2 runs (112 to 134 atoms): 153 to 282 s each on 16 vCPUs (AMD EPYC, Intel Xeon).", "optB88-vdW single point on a slab, with a search for lower electronic states, 2 runs (112 to 134 atoms): 37 to 56 s each on 16 vCPUs (AMD EPYC).", "RPBE single point on a slab, with a search for lower electronic states, 2 runs (112 to 134 atoms): 37 to 63 s each on 16 vCPUs (AMD EPYC, Intel Xeon).", "rev-vdW-DF2 force constants of an adsorbate by finite differences in the DFT code, 4 runs (134 atoms): 658 to 2,704 s each on 16 vCPUs (AMD EPYC, Intel Xeon)."]}